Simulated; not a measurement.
{"formula": "Sc2Ni3PtGa2", "space_group": "P3m1", "property": "plasma frequency and Fermi velocity", "method": {"name": "r²SCAN", "program": "The DFT code and BoltzTraP2 26.3.1", "known_error": "In our tests on 28 metals, its plasma frequencies missed the measured ones by 13% in the median and were mostly too high, most of all in the magnets Fe and FeSn, at 1.7 and 2.6 times the measured."}, "notes": ["BoltzTraP2 interpolated the bands from 198 irreducible k-points. The sums over the Fermi surface are at 300 K, without spin–orbit coupling. The plasma frequency is Drude's, unscreened. All electrons are taken to have one mean free path λ, which isn't calculated. Correlations that make electrons heavier are left out."], "values": {"plasma_frequency_eV": 4.49, "rms_fermi_velocity_1e5_m_per_s": 4.07, "resistivity_times_mean_free_path_1e-16_ohm_m2": 11.0, "lowest_plasma_frequency_eV": 3.49, "highest_plasma_frequency_eV": 4.91, "resistivity_times_mean_free_path_along_best_axis_1e-16_ohm_m2": 9.16, "resistivity_times_mean_free_path_along_worst_axis_1e-16_ohm_m2": 18.0}, "structure": {"cell": {"a": 4.108, "c": 8.203}, "sites": [["Sc", "1a", 0, 0, 0], ["Sc", "1b", "1/3", "2/3", 0.4848], ["Ni", "1a", 0, 0, 0.3223], ["Ni", "1a", 0, 0, 0.6497], ["Ni", "1b", "1/3", "2/3", 0.1675], ["Pt", "1b", "1/3", "2/3", 0.8329], ["Ga", "1c", "2/3", "1/3", 0.2466], ["Ga", "1c", "2/3", "1/3", 0.7223]], "relaxed_in": "r²SCAN", "starting_structure": "a calculated one from the Open Quantum Materials Database"}, "ground_state": {"method": "r²SCAN", "program": "dft", "energy_above_hull_meV_per_atom": 47, "magnetic_order": "none"}, "notes_on_the_results": {"notes": ["The plasma frequency is 4.91 eV in the ab plane and 3.49 along c, with a root mean square of 4.49. On their own k-mesh, these sums have 0.70 states per eV and atom at the Fermi level.", "The resistivity times λ is 9.16 × 10⁻¹⁶ Ω m² in the ab plane and 18.0 along c, with a harmonic mean of 11.0."]}, "run_times": {"this_property": ["r²SCAN single point with band energies (8 atoms, 450 k-points, bands at 84 k-points): 22 s on 4 vCPUs (AMD EPYC).", "r²SCAN single point with band energies, 2 runs (8 atoms, 450 k-points): 12 s (bands at 198 k-points) and 17 s (bands at 320 k-points) on 16 vCPUs (AMD EPYC).", "BoltzTraP2, band interpolation and Boltzmann transport, 2 runs (8 atoms, 5 bands): 4 s (84 irreducible k-points) and 5 s (198 irreducible k-points) on 4 vCPUs (AMD EPYC).", "Together these used 9.8 vCPU-minutes."]}}